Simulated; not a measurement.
{"formula": "Fr2Pb2Ge2O7", "space_group": "P-3m1", "property": "spin–orbit splittings at the band edges", "method": {"name": "r²SCAN with spin–orbit coupling", "program": "dft", "known_error": "In our tests on 11 semiconductors with no atom heavier than tellurium, r²SCAN's split-off energies were typically 5% under the measured ones (in Carrier and Wei, arXiv:cond-mat/0403409), while its gaps are usually too narrow, and its spin splittings have had only one test against measurement (Sakano et al., arXiv:1205.3005)."}, "notes": ["The bands, and so the gap, were made self-consistent with spin–orbit coupling, with no atom moved.", "The crystal has an inversion, which with time reversal keeps every level twofold, so no band's spins are split.", "Coordinates of k are in the reciprocal axes of the conventional cell.", "The remaining notes are on the crystal's structure and ground state.", "Nearly all the compounds of Fr from which the hull is built are copies of like elements' compounds, so a missing competing phase is likelier than usual.", "The gap in r²SCAN is typically 20 to 30% too narrow, by our tests."], "structure": {"cell": {"a": 5.959, "c": 8.832}, "sites": [["Fr", "2d", "1/3", "2/3", 0.4032], ["Pb", "2d", "1/3", "2/3", 0.8852], ["Ge", "2c", 0, 0, 0.2007], ["O", "1a", 0, 0, 0], ["O", "6i", 0.1609, 0.8391, 0.7364]], "relaxed_in": "r²SCAN", "starting_structure": "a guess, made by putting other elements into another crystal's structure, with its cell estimated from like compounds, by learned potentials and a fit to DFT's volumes"}, "values": {"r²SCAN_gap_without_the_coupling_eV": 3.78, "r²SCAN_gap_with_the_coupling_eV": 3.69, "valence_top_at": "near k = (0.22, 0.22, 0.5)", "conduction_bottom_at": "K", "valence_spin_splitting_meV": 0, "valence_spin_splitting_coefficient_α_eV_Å": 0, "conduction_spin_splitting_meV": 0, "conduction_spin_splitting_coefficient_α_eV_Å": 0}, "ground_state": {"method": "r²SCAN", "program": "dft", "energy_above_hull_meV_per_atom": 0, "magnetic_order": "none"}, "notes_on_the_results": {"notes": ["Without the coupling, neither edge is a threefold level that lies clear of the other bands, so no split-off energy is given."]}, "run_times": {"this_property": ["r²SCAN+SOC single point with band energies (13 atoms, 36 k-points, with a search for the band edges over many further k-points): 2.5 min on 16 vCPUs (AMD EPYC)."]}}